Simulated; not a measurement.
{"formula": "SrIn(PO4)2", "space_group": "C2/m", "property": "relaxed structure and formation energy", "method": {"name": "r²SCAN", "program": "dft", "known_error": "On oxides and halides in our tests, it missed measured formation enthalpies by 0.07 eV per atom and volumes by 1% on average. Its competing phases and elements may have used any of our builds. Put on one zero, their energies agreed within 0.13 meV per atom in nine of ten, but about one magnetic run in fifty ended in another state."}, "notes": ["A learned potential took the relaxation's first steps, and DFT finished it. No distortion of lower symmetry was looked for, except any that an order of spins or orbitals brings, so the crystal may be unstable against one.", "The hull is built from a list of measured and predicted phases of these elements, in the same method. Most of those were relaxed by a learned potential and then loosely by DFT, which in a few left the potential's cell as it was.", "The states at the Fermi level are averaged over about 0.1 eV.", "A label such as O1 counts that element's sites, in the structure's order.", "Our list of phases has no other structure of this formula, so none was compared.", "r²SCAN can give a metal moments that are too large, or that the real one lacks, and can choose the wrong order."], "caution": "Some of these results are doubtful; see the notes after them.", "values": {"formation_energy_eV_per_atom": -2.413, "energy_above_hull_meV_per_atom": 101, "cohesive_energy_eV_per_atom": 5.22, "band_gap_eV": 0.0, "states_at_fermi_level_per_eV_per_atom": 0.42, "unenhanced_sommerfeld_coefficient_mJ_per_K2_per_mol_of_atoms": 1.0, "density_g_per_cm3": 3.94, "volume_Å3_per_atom": 13.79, "magnetic_order": "ferromagnetic", "kind_of_order_is_decided_in_this_method": false, "net_moment_μB_per_formula_unit": 1.0, "dimensions_of_bonding": 3, "is_polar": false, "nearest_neighbours_Å": {"P–O": 1.53, "In–O": 2.11, "Sr–O": 2.54}, "neighbours": {"Sr": "10 O (2 at 2.54, 4 at 2.58 and 4 at 3.23 Å)", "In": "6 O (2 at 2.11 and 4 at 2.16 Å) [InO₆ octahedron, angles 81 to 99°]", "P": "4 O (2 at 1.53 and 2 at 1.54 Å)", "O1": "1 P at 1.53 Å and 1 In at 2.11 Å (P–O–In 138°)", "O2": "1 P at 1.53 Å and 3 Sr (1 at 2.54 and 2 at 3.23 Å)", "O3": "1 P at 1.54 Å, 1 In at 2.16 Å (P–O–In 129°) and 1 Sr at 2.58 Å"}, "shortest_distances_of_other_pairs_Å": {"Sr–P": 3.53, "Sr–In": 3.8}, "lowest_mixture_of_other_formulas": [{"formula": "InPO4", "space_group": "Cmcm", "share_of_atoms": 0.5, "formation_energy_eV_per_atom": -2.253, "structure_is_from": "the Materials Project"}, {"formula": "Sr2P2O7", "space_group": "Pnma", "share_of_atoms": 0.458, "formation_energy_eV_per_atom": -3.023, "structure_is_from": "the Materials Project"}, {"formula": "O2", "space_group": "C2/m", "share_of_atoms": 0.042, "formation_energy_eV_per_atom": -0.028, "structure_is_from": "the Materials Project"}], "energy_above_that_mixture_meV_per_atom": 101}, "structure": {"cell": {"a": 8.178, "b": 5.336, "c": 7.594, "beta": 92.59}, "sites": [["Sr", "2a", 0, 0, 0], ["In", "2c", 0, 0, 0.5], ["P", "4i", 0.3716, 0, 0.7227], ["O", "4i", 0.2549, 0, 0.5586], ["O", "4i", 0.2928, 0, 0.901], ["O", "8j", 0.0216, 0.262, 0.2858]], "relaxed_in": "r²SCAN", "before_relaxation": {"source": "a calculated one from the Alexandria database", "space_group": "C2/m", "cell": {"a": 8.374, "b": 5.386, "c": 7.688, "beta": 91.87}, "sites": [["Sr", "2a", 0, 0, 0], ["In", "2c", 0, 0, 0.5], ["P", "4i", 0.3648, 0, 0.7235], ["O", "4i", 0.2498, 0, 0.5626], ["O", "4i", 0.2876, 0, 0.9023], ["O", "8j", 0.0288, 0.2625, 0.2851]]}}, "notes_on_the_results": {"notes": ["Through its 10 O, Sr shares edges with 6 Sr, 2 In and 4 P, and corners with 2 P. Through its 6 O, In shares edges with 2 Sr, and corners with 6 P. Through its 4 O, P shares edges with 2 Sr, and corners with 1 Sr and 3 In.", "The formation energy is relative to fcc Sr (ferromagnetic in r²SCAN, unlike the real metal; the moments lower that metal by about 8 meV per Sr atom), tetragonal In, black P (measured enthalpies usually start from red P or else from white P, which lies higher) and O₂ molecules.", "The magnetic order is undecided, since a rougher run with opposed spins, which are slight within the atomic spheres, ended near or below parallel spins and wasn't followed up.", "Its Fermi level lies about 0.4 eV below a gap of about 4.7 eV, with 1 hole between them for every 12 atoms. The crystal's carriers and moments are those of holes in its anions' p bands. A functional without exact exchange spreads such holes too far, and so can a hybrid on the same symmetric structure. A real crystal would probably trap them, on single anions or in bonds between two, and not be a magnetic metal."]}, "run_times": {"relaxation_and_ground_state": ["The learned potential PET-MAD, first guess at the structure, which DFT may not use (12 atoms): 17 s on 4 vCPUs (AMD EPYC).", "r²SCAN single point, 2 runs (12 atoms): 11 s (180 k-points, light settings) and 12 s (63 k-points, spin-polarised) on 4 vCPUs (AMD EPYC).", "r²SCAN single point, 10 runs: from 7 s (12 atoms, 180 k-points, spin-polarised, light settings) to 16 s (12 atoms, 576 k-points, spin-polarised) on 16 vCPUs (AMD EPYC), summing to 1.8 min.", "r²SCAN relaxation, 2 runs (12 atoms, 240 k-points): 11 s (5 steps) and 16 s (spin-polarised, 6 steps) on 16 vCPUs (AMD EPYC).", "r²SCAN single point with band energies, 2 runs (12 atoms, 576 k-points, spin-polarised): 19 s (bands at 25 k-points) and 29 s (bands at 369 k-points) on 16 vCPUs (AMD EPYC).", "Together these used 52 vCPU-minutes."]}}